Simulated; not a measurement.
{"formula": "AlAsTe", "space_group": "Pca2_1", "property": "Bader charges", "method": {"name": "r²SCAN, with Bader's analysis of the density", "program": "our DFT code", "known_error": "In our tests on over 100 crystals, our DFT code's and VASP's mean charges of an element differed by 0.01 e in the median, and by about 0.3 e at most, in perchlorates, where our DFT code's match a calculation with all the electrons."}, "notes": ["A Bader charge is not an oxidation state: in a salt it's usually smaller, and in an alloy it also counts how the atoms share the space.", "Our own script averages the atoms' charges, and gives any maximum of the density on a bond between two like atoms of a non-metal or metalloid to those atoms.", "The values leave out spin–orbit coupling."], "caution": "The crystal's structure or ground state is in some doubt; see the notes after the results.", "structure": {"cell": {"a": 6.513, "b": 6.558, "c": 6.497}, "sites": [["Al", "4a", 0.0191, 0.2137, 0], ["As", "4a", 0.1166, 0.1305, 0.3746], ["Te", "4a", 0.1126, 0.64, 0.1042]], "relaxed_in": "r²SCAN", "starting_structure": "a calculated one from the Alexandria database"}, "values": {"mean_charges_e": {"Al": 1.96, "As": -1.23, "Te": -0.73}, "mean_basin_volumes_Å3": {"Al": 7.5, "As": 28.6, "Te": 33.3}}, "ground_state": {"method": "r²SCAN", "program": "our DFT code", "energy_above_hull_meV_per_atom": 97, "magnetic_order": "none"}, "notes_on_the_results": {"notes": ["The remaining notes are on the crystal's structure and ground state.", "Without spin–orbit coupling, a narrow gap in r²SCAN of a compound of Sb, Te, Hg or Tl can be too wide as well as too narrow."]}, "run_times": {"this_property": ["Our DFT code, r²SCAN single point with Bader charges (12 atoms, 128 k-points): 23 s on 4 vCPUs (AMD EPYC)."]}}